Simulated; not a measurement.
{"formula": "C15H16N2O5S", "space_group": "P-1", "property": "relaxed structure and formation energy", "method": {"name": "r²SCAN+rVV10", "program": "dft", "known_error": "On molecular and organic crystals with hydrogen in our tests, none with a Hubbard U, it put 14 formation energies 0.1 eV per atom below their measured enthalpies, and made volumes 5% too small, on average. Its competing phases and elements may have used any of our builds. Put on one zero, their energies agreed within 0.13 meV per atom in nine of ten, but about one magnetic run in fifty ended in another state."}, "notes": ["The hull is built from a list of measured and predicted phases of these elements, in the same method. Most of those were relaxed by a learned potential and then loosely by DFT, which in a few left the potential's cell as it was.", "The formation energy leaves out zero-point energy, which matters with so much hydrogen.", "The cohesive energy is relative to free atoms, and not to free molecules.", "An organic compound can lie far above the hull and still keep, since its bonds change only over high barriers.", "The groups are judged by their atoms' distances, and leave out bonds to metals.", "A label such as C1 counts that element's sites, in the structure's order.", "The formation energy is relative to graphite, H₂ molecules, O₂ molecules, N₂ molecules and orthorhombic S₈.", "Our list of phases has no other structure of this formula, so none was compared.", "In a crystal of molecules, the gap in r²SCAN+rVV10 was typically 35 to 45% narrower than by G₀W₀ in our tests."], "structure": {"cell": {"a": 8.804, "b": 9.389, "c": 9.921, "alpha": 71.24, "beta": 80.05, "gamma": 76.51}, "sites": [["C", "2i", 0.0727, 0.3648, 0.1918], ["C", "2i", 0.1109, 0.0493, 0.316], ["C", "2i", 0.1259, 0.118, 0.6414], ["C", "2i", 0.1319, 0.8932, 0.3897], ["C", "2i", 0.2375, 0.1242, 0.2867], ["C", "2i", 0.2354, 0.8439, 0.9685], ["C", "2i", 0.2813, 0.9712, 0.0013], ["C", "2i", 0.2798, 0.8137, 0.4318], ["C", "2i", 0.2711, 0.5886, 0.297], ["C", "2i", 0.2927, 0.542, 0.4523], ["C", "2i", 0.3161, 0.6159, 0.6567], ["C", "2i", 0.3425, 0.6526, 0.8567], ["C", "2i", 0.3459, 0.4999, 0.9101], ["C", "2i", 0.3851, 0.0451, 0.329], ["C", "2i", 0.4047, 0.8902, 0.4014], ["H", "2i", 0.0022, 0.3608, 0.2946], ["H", "2i", -0.0028, 0.1106, 0.2827], ["H", "2i", 0.0148, 0.3248, 0.1257], ["H", "2i", 0.0889, 0.4816, 0.1358], ["H", "2i", 0.0997, 0.0865, 0.7579], ["H", "2i", 0.1843, 0.0165, 0.6085], ["H", "2i", 0.1765, 0.0498, 0.0264], ["H", "2i", 0.1457, 0.6265, 0.285], ["H", "2i", 0.199, 0.2044, 0.6046], ["H", "2i", 0.3156, 0.4886, 0.2589], ["H", "2i", 0.3545, 0.0296, 0.9088], ["H", "2i", 0.3524, 0.9262, 0.0913], ["H", "2i", 0.3306, 0.6822, 0.2351], ["H", "2i", 0.36, 0.4249, 0.0171], ["H", "2i", 0.4807, 0.1067, 0.3077], ["H", "2i", 0.5169, 0.8263, 0.4377], ["O", "2i", 0.0168, 0.8108, 0.4235], ["O", "2i", 0.1042, 0.8243, 0.972], ["O", "2i", 0.2265, 0.2755, 0.2154], ["O", "2i", 0.3042, 0.4086, 0.5278], ["O", "2i", 0.366, 0.7465, 0.9303], ["N", "2i", 0.2985, 0.6546, 0.512], ["N", "2i", 0.3247, 0.7194, 0.7157], ["S", "2i", 0.3264, 0.431, 0.7735]], "relaxed_in": "r²SCAN+rVV10", "before_relaxation": {"source": "a measured one from the Crystallography Open Database", "space_group": "P-1", "cell": {"a": 9.149, "b": 9.359, "c": 10.282, "alpha": 69.21, "beta": 82.91, "gamma": 77.22}, "sites": [["C", "2i", 0.0659, 0.3762, 0.1898], ["C", "2i", 0.1088, 0.0518, 0.3196], ["C", "2i", 0.1165, 0.1266, 0.6296], ["C", "2i", 0.1337, 0.8931, 0.3975], ["C", "2i", 0.229, 0.1304, 0.288], ["C", "2i", 0.2319, 0.8431, 0.9711], ["C", "2i", 0.2701, 0.9684, 0.0114], ["C", "2i", 0.277, 0.8156, 0.4411], ["C", "2i", 0.2817, 0.5819, 0.3214], ["C", "2i", 0.3007, 0.5357, 0.4745], ["C", "2i", 0.3147, 0.6182, 0.6695], ["C", "2i", 0.3366, 0.6614, 0.8597], ["C", "2i", 0.3405, 0.5071, 0.9189], ["C", "2i", 0.3724, 0.053, 0.3299], ["C", "2i", 0.3958, 0.8953, 0.4066], ["H", "2i", 0.0099, 0.3634, 0.2772], ["H", "2i", 0.0137, 0.1044, 0.2892], ["H", "2i", 0.0173, 0.3412, 0.1323], ["H", "2i", 0.0707, 0.4841, 0.1438], ["H", "2i", 0.1002, 0.0959, 0.729], ["H", "2i", 0.1623, 0.0368, 0.6043], ["H", "2i", 0.1796, 0.0297, 0.0362], ["H", "2i", 0.1797, 0.6325, 0.301], ["H", "2i", 0.1814, 0.2012, 0.5988], ["H", "2i", 0.3057, 0.4908, 0.2946], ["H", "2i", 0.3223, 0.0338, 0.9344], ["H", "2i", 0.333, 0.9221, 0.0896], ["H", "2i", 0.3477, 0.6521, 0.2707], ["H", "2i", 0.3502, 0.4503, 0.0132], ["H", "2i", 0.4517, 0.1063, 0.3067], ["H", "2i", 0.4914, 0.8424, 0.4352], ["O", "2i", 0.0246, 0.805, 0.435], ["O", "2i", 0.1102, 0.8148, 0.9743], ["O", "2i", 0.2146, 0.2865, 0.2139], ["O", "2i", 0.3172, 0.4005, 0.5524], ["O", "2i", 0.3583, 0.7607, 0.9265], ["N", "2i", 0.2996, 0.6533, 0.527], ["N", "2i", 0.3211, 0.7272, 0.7191], ["S", "2i", 0.3246, 0.4321, 0.7916]]}}, "values": {"formation_energy_eV_per_atom": -0.252, "energy_above_hull_meV_per_atom": 245, "cohesive_energy_eV_per_atom": 4.87, "band_gap_eV": 3.46, "gap_is_direct": false, "least_direct_gap_eV": 3.47, "density_g_per_cm3": 1.49, "volume_Å3_per_atom": 9.63, "magnetic_order": "none", "covalent_groups_of_non_metals_per_formula_unit": {"C15H16N2O5S": 1}, "dimensions_of_bonding": 0, "is_polar": false, "nearest_neighbours_Å": {"C–H": 1.08, "C–O": 1.2, "C–N": 1.31, "C–C": 1.36, "C–S": 1.73}, "neighbours": {"C1 and C3": "3 H at 1.08 to 1.09 Å and 1 O at 1.43 Å", "C2, C14 and C15": "1 H at 1.08 Å and 2 C at 1.38 to 1.40 Å (C–C–C 119 to 121°)", "C4 and C5": "1 O at 1.35 to 1.36 Å and 2 C at 1.39 to 1.40 Å", "C6": "2 O at 1.20 and 1.37 Å and 1 C at 1.49 Å", "C7 and C9": "3 H at 1.09 Å and 1 C at 1.49 Å", "C8": "2 C at 1.39 and 1.40 Å and 1 N at 1.43 Å", "C10": "1 O at 1.23 Å, 1 N at 1.38 Å and 1 C at 1.49 Å", "C11": "2 N at 1.31 and 1.39 Å (121° apart) and 1 S at 1.74 Å", "C12": "1 C at 1.36 Å, 1 N at 1.36 Å and 1 O at 1.38 Å", "C13": "1 H at 1.08 Å, 1 C at 1.36 Å and 1 S at 1.73 Å (C–C–S 109°)", "H1, H2, H3, H4, H5, H6, H7, H8, H9, H10, H11, H12, H13, H14, H15 and H16": "1 C at 1.08 to 1.09 Å", "O1, O3 and O5": "2 C at 1.35 to 1.43 Å (116 to 117° apart)", "O2 and O4": "1 C at 1.20 to 1.23 Å", "N1": "3 C (1 at 1.38, 1 at 1.39 and 1 at 1.43 Å)", "N2": "2 C at 1.31 and 1.36 Å (110° apart)", "S": "2 C at 1.73 and 1.74 Å (89° apart)"}, "lowest_mixture_of_other_formulas": [{"formula": "C", "share_of_atoms": 0.376}, {"formula": "H2O", "space_group": "R-3", "share_of_atoms": 0.282, "formation_energy_eV_per_atom": -1.067, "structure_is_from": "the Materials Project"}, {"formula": "(NH4)2S", "space_group": "Fm-3m", "share_of_atoms": 0.165, "formation_energy_eV_per_atom": -0.377, "structure_is_from": "OQMD"}, {"formula": "(NH4)2CO3·H2O", "space_group": "Pnma", "share_of_atoms": 0.145, "formation_energy_eV_per_atom": -0.855, "structure_is_from": "OQMD"}, {"formula": "(NH4)2S5", "space_group": "P2_1/c", "share_of_atoms": 0.032, "formation_energy_eV_per_atom": -0.3, "structure_is_from": "the Materials Project"}], "energy_above_that_mixture_meV_per_atom": 245}, "measured": ["Measured at 130 K: a = 9.149 Å, b = 9.359 Å, c = 10.282 Å, α = 69.21°, β = 82.91° and γ = 77.22° (Horishny et al., Acta Crystallographica E, 2013; COD 2237567). The relaxed volume is 6.3% smaller. In the measured cell, the relaxed fractional coordinates put every atom but H within 0.28 Å of its measured place, and every H within 0.40 Å. A measured place of H is often rough, above all where it was found with X-rays, which hardly see H and put it too near the atom that it is bonded to."], "notes_on_the_results": {"notes": ["DFT reaches this structure both by itself and after a learned potential has taken the relaxation's first steps. No distortion of lower symmetry was looked for, except any that an order of spins or orbitals brings, so the crystal may be unstable against one.", "Its volume ends 6% smaller than in the measured structure from which it began. The calculation leaves out thermal and zero-point expansion.", "The strongest bonds, judged by their lengths, form separate C₁₅H₁₆O₅N₂S groups, and the shortest contact between those is H–O at 2.18 Å. Between atoms other than H it is C–O at 3.19 Å.", "No moments survive from a start with parallel spins.", "The band gap is indirect, from Γ to a point near k = (0.27, 0.43, 0.27). The least direct gap lies at a point near k = (0.14, 0.34, 0.29). Here k is in the reciprocal axes of the conventional cell."]}, "run_times": {"relaxation_and_ground_state": ["The learned potential PET-MAD, first guess at the structure, which DFT may not use (78 atoms): 65 s on 4 vCPUs (AMD EPYC).", "r²SCAN+rVV10 single point, 2 runs (78 atoms, 12 k-points, spin-polarised): 21 to 27 s each on 16 vCPUs (Intel Xeon).", "r²SCAN+rVV10 relaxation, 5 runs (78 atoms): from 7 s (12 k-points, 2 steps) to 64 s (12 k-points, 15 steps) on 16 vCPUs, summing to 2.2 min.", "r²SCAN+rVV10 single point with band energies, 2 runs (78 atoms, 12 k-points): 20 s (bands at 69 k-points) and 21 s (bands at 45 k-points) on 16 vCPUs (AMD EPYC).", "Together these used 63 vCPU-minutes."]}}